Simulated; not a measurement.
{"formula": "Cs2ZnGe3S8", "space_group": "P2_1/c", "property": "relaxed structure and ground state", "method": {"name": "PBE", "program": "dft", "in_general": "The crystal is relaxed with density functional theory in a plane-wave PAW code, using PBE, a GGA functional, with spin. DFT starts from a learned potential's guess (PET-MAD or PET-OMat) where that lies near the starting structure, and from the starting structure too where the guess goes far. A few collinear magnetic orders are tried wherever a moment survives, and the relaxation keeps the starting symmetry unless such an order lowers it. All this is at 0 K, for perfectly ordered crystals, without zero-point energy, spin–orbit coupling, a Hubbard U or long-range dispersion forces."}, "values": {"volume_Å3_per_atom": 30.93, "density_g_per_cm3": 3.09, "formation_energy_eV_per_atom": -0.74, "band_gap_eV": 2.14, "least_direct_gap_eV": 2.14, "magnetic_order": "none"}, "structure": {"cell": {"a": 7.378, "b": 17.206, "c": 15.798, "beta": 120.26}, "sites": [["Cs", "4e", 0.1498, 0.0625, 0.391], ["Cs", "4e", 0.2461, 0.6509, 0.4605], ["Zn", "4e", 0.212, 0.1449, 0.737], ["Ge", "4e", 0.3033, 0.6481, 0.7756], ["Ge", "4e", 0.4694, 0.0217, 0.2063], ["Ge", "4e", 0.4859, 0.6859, 0.2104], ["S", "4e", 0.1575, 0.6464, 0.8681], ["S", "4e", 0.1758, 0.5457, 0.6666], ["S", "4e", 0.1838, 0.7465, 0.1719], ["S", "4e", 0.3165, 0.0303, 0.8352], ["S", "4e", 0.3191, 0.2433, 0.3382], ["S", "4e", 0.3517, 0.1395, 0.1328], ["S", "4e", 0.3782, 0.567, 0.1364], ["S", "4e", 0.3522, 0.1474, 0.6318]], "relaxed_in": "PBE", "starting_structure": "a calculated one from the Open Quantum Materials Database", "before_relaxation": {"space_group": "P2_1/c", "cell": {"a": 7.311, "b": 17.079, "c": 14.728, "beta": 116.02}, "sites": [["Cs", "4e", 0.1329, 0.0613, 0.3893], ["Cs", "4e", 0.2206, 0.6509, 0.4546], ["Zn", "4e", 0.2406, 0.1464, 0.743], ["Ge", "4e", 0.2767, 0.6491, 0.7772], ["Ge", "4e", 0.4628, 0.0204, 0.2021], ["Ge", "4e", 0.4766, 0.6847, 0.2061], ["S", "4e", 0.1095, 0.6475, 0.8701], ["S", "4e", 0.1696, 0.5441, 0.6673], ["S", "4e", 0.1764, 0.7418, 0.175], ["S", "4e", 0.3317, 0.0344, 0.8494], ["S", "4e", 0.3411, 0.2457, 0.3546], ["S", "4e", 0.3617, 0.1408, 0.1315], ["S", "4e", 0.3883, 0.5632, 0.1346], ["S", "4e", 0.3928, 0.149, 0.6312]]}}, "notes_on_the_results": {"notes": ["Relaxed Cs₂ZnGe₃S₈: space group P2_1/c, 56 atoms in the primitive cell, 30.93 Å³ per atom, 3.09 g/cm³", "Neighbours: Cs1 has 9 S at 3.60 to 4.09 Å [1 more S at 4.81 Å]. Cs2 has 9 S at 3.67 to 4.34 Å [2 more S at 4.65 to 4.73 Å]. Zn has 4 S (1 at 2.36, 2 at 2.37 and 1 at 2.38 Å) [ZnS₄ tetrahedron]. Ge1, Ge2 and Ge3 have 4 S at 2.18 to 2.31 Å [GeS₄ tetrahedron, angles 96 to 118°]. S1 and S5 have 1 Ge at 2.18 to 2.21 Å, 1 Zn at 2.37 Å (Ge–S–Zn 101 to 108°) and 2 Cs at 3.60 to 3.71 Å. S2 and S7 have 2 Ge at 2.25 to 2.31 Å (84 to 102° apart) and 3 Cs at 3.70 to 4.34 Å. S3 and S6 have 2 Ge at 2.25 to 2.30 Å (84 to 102° apart) and 2 Cs at 3.82 to 4.00 Å. S4 has 1 Ge at 2.18 Å, 1 Zn at 2.38 Å (Ge–S–Zn 101°) and 3 Cs (1 at 3.83, 1 at 3.84 and 1 at 3.87 Å). S8 has 1 Ge at 2.20 Å, 1 Zn at 2.36 Å (Ge–S–Zn 108°) and 1 Cs at 3.62 Å. The shortest Ge–Ge distance is 3.06 Å and Zn–Ge 3.50 Å.", "DFT ends in this structure both from the starting structure and from a learned potential's guess.", "Formation energy: −0.740 eV per atom, from bcc Cs (space group Im-3m), hcp Zn (space group P6_3/mmc), Ge (space group Fd-3m) and orthorhombic S₈ (space group Fddd).", "Magnetism: no moments survive from a start with parallel spins.", "Band gap (PBE): 2.14 eV, direct, at Γ."]}, "run_times": {"this_calculation": ["The learned potential PET-MAD, first guess at the structure, which DFT may not use (56 atoms): 15 s on 4 vCPUs (Intel Xeon).", "PBE single point, 3 runs (56 atoms): from 58 s (8 k-points, spin-polarised) to 63 s (36 k-points) on 16 vCPUs (Intel Xeon), summing to 3.0 min.", "PBE relaxation, 4 runs (56 atoms): from 9 s (4 k-points, 2 steps) to 26 s (8 k-points, 8 steps) on 16 vCPUs, summing to 64 s.", "PBE single point with band energies, 2 runs (56 atoms, 6 k-points): 16 s (bands at 5 k-points) and 53 s (bands at 33 k-points) on 16 vCPUs.", "Together these used 84 vCPU-minutes."]}}